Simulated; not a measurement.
{"formula": "LiTlO", "space_group": "R-3m", "property": "relaxed structure and formation energy", "method": {"name": "r²SCAN+rVV10", "program": "our DFT code", "known_error": "On layered crystals in our tests, it missed measured formation enthalpies by 0.08 eV per atom and volumes by 1.9% on average. Its competing phases and elements may have used any of our builds. Put on one zero, their energies agreed within 0.13 meV per atom in nine of ten, but about one magnetic run in fifty ended in another state."}, "notes": ["A learned potential took the relaxation's first steps, and DFT finished it. No distortion of lower symmetry was looked for, except any that an order of spins or orbitals brings, so the crystal may be unstable against one.", "The values with spin–orbit coupling rest on a further run, with no atom moved. All the others leave it out. In our tests on six compounds, our DFT code and VASP differed by 0.01 eV per atom on average in the coupling's effect on the formation energy.", "The hull is built from a list of measured and predicted phases of these elements, in the same method. Most of those were relaxed by a learned potential and then loosely by DFT, which in a few left the potential's cell as it was.", "Without spin–orbit coupling, which lowers free atoms of Tl, Pb, Bi and Po, the cohesive energy is too high.", "The formation energy is relative to bcc Li, hcp Tl and O₂ molecules.", "The gap in r²SCAN+rVV10 is typically 20 to 30% too narrow, by our tests."], "structure": {"cell": {"a": 3.365, "c": 27.696}, "sites": [["Li", "6c", 0, 0, 0.1417], ["Tl", "6c", 0, 0, 0.3957], ["O", "6c", 0, 0, 0.2123]], "relaxed_in": "r²SCAN+rVV10", "before_relaxation": {"source": "a calculated one from the Alexandria database", "space_group": "R-3m", "cell": {"a": 3.45, "c": 28.65}, "sites": [["Li", "6c", 0, 0, 0.1418], ["Tl", "6c", 0, 0, 0.3978], ["O", "6c", 0, 0, 0.2116]]}}, "values": {"formation_energy_eV_per_atom": -1.327, "energy_above_hull_meV_per_atom": 16, "cohesive_energy_eV_per_atom": 3.6, "band_gap_eV": 1.86, "gap_is_direct": false, "least_direct_gap_eV": 2.12, "density_g_per_cm3": 8.34, "volume_Å3_per_atom": 15.09, "magnetic_order": "none", "formation_energy_with_spin_orbit_eV_per_atom": -1.291, "band_gap_with_spin_orbit_eV": 1.78, "least_direct_gap_with_spin_orbit_eV": 2.04, "dimensions_of_bonding": 2, "is_polar": false, "nearest_neighbours_Å": {"Li–O": 1.96, "Tl–O": 2.53}, "neighbours": {"Li": "4 O (1 at 1.96 and 3 at 2.03 Å), 3 Li at 2.38 Å and 3 Tl at 2.93 Å [LiO₄ tetrahedron]", "Tl": "3 O at 2.53 Å and 3 Li at 2.93 Å", "O": "4 Li (1 at 1.96 and 3 at 2.03 Å) and 3 Tl at 2.53 Å"}, "shortest_distances_of_other_pairs_Å": {"Tl–Tl": 3.37}, "lowest_mixture_of_other_formulas": [{"formula": "Li2O", "space_group": "Fm-3m", "share_of_atoms": 0.5, "formation_energy_eV_per_atom": -2.005, "structure_is_from": "the Materials Project"}, {"formula": "Tl2O", "space_group": "R-3m", "share_of_atoms": 0.5, "formation_energy_eV_per_atom": -0.68, "structure_is_from": "the Materials Project"}], "energy_above_that_mixture_meV_per_atom": 16}, "notes_on_the_results": {"notes": ["Through its 4 O, Li shares edges with 3 Li and 3 Tl, and corners with 6 Li (Li–O–Li 112°) and 6 Tl. Through its 3 O, Tl shares edges with 3 Li, and corners with 6 Li and 6 Tl (Tl–O–Tl 83°).", "The strongest bonds, judged by their lengths, form layers, and the shortest contact between those is Tl–Tl at 3.96 Å.", "Another structure of this formula, one from OQMD in space group Pmmn, lies 4 meV per atom above the crystal, which counts as a tie, and its volume is about 8% larger.", "No moments survive from a start with parallel spins.", "The band gap is indirect, from a point near k = (0.29, 0.29, 0) to a point near k = (0, 0.49, 0.11). The least direct gap lies at a point near k = (0, 0.44, 0.56). Here k is in the reciprocal axes of the conventional cell."]}, "run_times": {"relaxation_and_ground_state": ["The learned potential PET-MAD, first guess at the structure, which DFT may not use (6 atoms): 16 s on 4 vCPUs (AMD EPYC).", "Our DFT code, r²SCAN+rVV10 single point, 2 runs (6 atoms): 5 s (100 k-points) and 8 s (98 k-points, spin-polarised) on 4 vCPUs (Intel Xeon).", "Our DFT code, r²SCAN+rVV10 relaxation, 2 runs (6 atoms): 13 s (98 k-points, 8 steps) and 15 s (432 k-points, 4 steps) on 4 vCPUs (Intel Xeon).", "Our DFT code, r²SCAN+rVV10 single point with band energies, 3 runs (6 atoms, 98 k-points): from 5 s (bands at 46 k-points) to 11 s (bands at 90 k-points) on 4 vCPUs (Intel Xeon), summing to 23 s.", "Our DFT code, r²SCAN+rVV10+SOC single point with band energies (6 atoms, 100 k-points, bands at 12 k-points): 9 s on 4 vCPUs (Intel Xeon).", "Together these used 5.9 vCPU-minutes."]}}